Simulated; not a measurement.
{"formula": "Ta3Ru", "space_group": "Immm", "property": "Bader charges", "method": {"name": "r²SCAN, with Bader's analysis of the density", "program": "our DFT code", "known_error": "In our tests on over 100 crystals, our DFT code's and VASP's mean charges of an element differed by 0.01 e in the median, and by about 0.3 e at most, in perchlorates, where our DFT code's match a calculation with all the electrons."}, "notes": ["Sites are numbered by element in the order of the structure's list, and are given only where an element's atoms differ by 0.05 e or more.", "A Bader charge is not an oxidation state: in a salt it's usually smaller, and in an alloy it also counts how the atoms share the space.", "Our own script averages the atoms' charges, and gives any maximum of the density on a bond between two like atoms of a non-metal or metalloid to those atoms.", "Electrons between the atoms, as in an electride, count as an atom's unless the density has a maximum there.", "The values leave out spin–orbit coupling."], "structure": {"cell": {"a": 3.197, "b": 4.536, "c": 9.246}, "sites": [["Ta", "2a", 0, 0, 0], ["Ta", "4j", 0.5, 0, 0.2556], ["Ru", "2c", 0.5, 0.5, 0]], "relaxed_in": "r²SCAN", "starting_structure": "a calculated one from the Alexandria database"}, "values": {"mean_charges_e": {"Ta": 0.46, "Ru": -1.37}, "charges_of_unlike_sites_e": {"Ta1": 0.64, "Ta2": 0.37}, "mean_basin_volumes_Å3": {"Ta": 15.9, "Ru": 19.5}}, "ground_state": {"method": "r²SCAN", "program": "our DFT code", "energy_above_hull_meV_per_atom": 29, "magnetic_order": "none"}, "notes_on_the_results": {"notes": ["The remaining notes are on the crystal's structure and ground state.", "The crystal lies 29 meV per atom above another structure of this formula, one from Alexandria in space group P4/mmm."]}, "run_times": {"this_property": ["Our DFT code, r²SCAN single point with Bader charges (4 atoms, 3,456 k-points): 65 s on 4 vCPUs (Intel Xeon)."]}}